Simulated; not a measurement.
{"formula": "Y5Ru2Bi", "space_group": "I4/mcm", "property": "Mössbauer parameters", "of": {"nucleus": "99Ru"}, "method": {"name": "r²SCAN", "program": "dft", "known_error": "In our tests its isomer shifts missed 11 measured ones by 0.06 mm/s on average, of a range of 1.9."}, "notes": ["The parameters are for atoms at rest. Velocities are for the γ ray of 89.4 keV. The coupling is eQVzz, for the excited level's tabulated quadrupole moment Q of +231 mb (Stone, IAEA, INDC(NDS)-0833, 2021).", "The isomer shift is against Ru metal, from the density at the nucleus by a straight line that is fitted to the measured shifts of 11 sites. Four of those are complex ions, which we calculated in salts of our own choice. We haven't compared this nucleus's calculated couplings with measured ones.", "Spin–orbit coupling is left out, which can move the gradients at and beside Bi. In our tests it moved some heavy elements' by next to nothing, and Bi's in Bi₂Se₃ by over half."], "values": {"sites": {"Ru": {"isomer_shift_mm_per_s": 0.19, "quadrupole_coupling_mm_per_s": -0.49, "Vzz_1e21_V_per_m2": -6.3, "asymmetry": 0.49, "Vzz_axis": "at right angles to c (towards a neighbouring Ru)"}}}, "structure": {"cell": {"a": 7.746, "c": 13.765}, "sites": [["Y", "4c", 0, 0, 0], ["Y", "16l", 0.1562, 0.6562, 0.1316], ["Ru", "8h", 0.3595, 0.8595, 0], ["Bi", "4a", 0, 0, 0.25]], "relaxed_in": "r²SCAN", "starting_structure": "a calculated one from the Alexandria database"}, "ground_state": {"method": "r²SCAN", "program": "dft", "energy_above_hull_meV_per_atom": 23, "magnetic_order": "none"}, "notes_on_the_results": {"notes": ["By Löwdin's projections, Ru's d orbitals hold 7.61 electrons, and dxy + dx²−y² − (dxz + dyz)/2 − dz² is +0.10, with z along the axis of Vzz. These counts move charge from anions to cations, so they compare only between sites with like neighbours, and to about 0.03 electron. A positive imbalance makes Vzz more positive, but uneven p orbitals, which aren't counted, often outweigh it."]}, "run_times": {"this_property": ["r²SCAN single point with electric field gradients, 2 runs (16 atoms): 9 s (245 k-points) and 17 s (432 k-points) on 16 vCPUs (AMD EPYC).", "r²SCAN single point (16 atoms, 245 k-points): 19 s on 16 vCPUs (AMD EPYC).", "Together these used 12 vCPU-minutes."]}}